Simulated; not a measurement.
{"formula": "TlHoF6", "space_group": "R-3", "property": "band gap", "method": {"name": "HSE06, without phonons or spin–orbit coupling, but for the values that name the coupling", "program": "our DFT code"}, "notes": ["Real 4f levels can lie within the gap, and absorb light below it.", "Coordinates of k are in the reciprocal axes of the conventional cell.", "The remaining notes are on the crystal's structure and ground state.", "Ho is calculated as trivalent, with its 4f electrons held in the core, so their moment and levels are left out. Its PAW file is pslibrary's, regenerated with an added f projector that was set by agreement with VASP.", "The ground state's values with spin–orbit coupling are our DFT code's without it, plus the changes that VASP finds in r²SCAN, since our DFT code can't add it with our PAW files that hold 4f electrons in the core."], "structure": {"cell": {"a": 5.934, "c": 14.96}, "sites": [["Tl", "3a", 0, 0, 0], ["Ho", "3b", 0, 0, 0.5], ["F", "18f", 0.0003, 0.4308, 0.2498]], "relaxed_in": "r²SCAN", "starting_structure": "a calculated one, made by putting other elements into a structure from the Materials Project or the Crystallography Open Database and relaxing it with the learned potential PET-OMat"}, "values": {"band_gap_eV": 6.1, "gap_type": "indirect", "valence_top_at": "zone-boundary point k = (0.5, 0, 0.5)", "conduction_bottom_at": "Γ", "least_direct_gap_eV": 6.5, "least_direct_gap_at": "Γ", "band_gap_with_spin_orbit_eV": 6.04, "least_direct_gap_with_spin_orbit_eV": 6.5}, "ground_state": {"method": "r²SCAN", "program": "our DFT code", "energy_above_hull_meV_per_atom": 88, "band_gap_eV": 4.79, "band_gap_with_spin_orbit_eV": 4.73, "magnetic_order_without_4f_moments": "none"}, "notes_on_the_results": {"notes": ["The gap with spin–orbit coupling is HSE06's, less the 0.06 eV that the coupling takes from the gap in VASP's r²SCAN on this structure. That is only an estimate. The least direct gap with it is estimated in the same way. The coupling can't be added in our DFT code, since our PAW files with 4f electrons in the core are only scalar-relativistic."], "on_the_method": {"known_error": "In our tests on 19 halides to which it gave over 6 eV, HSE06 was 2 eV narrower than the measured gap on average."}}, "run_times": {"this_property": ["Our DFT code, HSE06 single point with band energies (8 atoms, 50 k-points, bands at 4 k-points): 49 s on 16 vCPUs (Intel Xeon)."]}}